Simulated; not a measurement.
{"series": "Dopants on 12.5% of the Mg sites of MgZnO₂ (2.6×10²¹ cm⁻³)", "what_changes": "the dopant", "about": "These values are gathered from the members' own records, and the series may have further members that aren't given here. A pair of members is compared in the methods that have both. The methods disagree on it if two put it in opposite orders, each by more than any stated margin, and it's otherwise too close to tell if one is within that margin. Signs are counted likewise. A percentage is null where the mean size is within the margin. Agreement between methods doesn't show that they're right.", "quantities": [{"quantity": "free electrons for each dopant, with holes negative", "methods_and_checks": ["Plane-wave PAW calculations in VASP 6.6.1 (our patched build) of ordered supercells with the undoped lattice, on r²SCAN's structures (with rVV10 in a layered host), with no spin–orbit coupling. Our own script unfolds their bands onto the host's."], "members": [{"member": "Al", "HSE06": 1.0, "r²SCAN": 1.0, "TASK": 1.0, "LAK": 1.0}, {"member": "Si", "note": "In HSE06, r²SCAN, TASK and LAK its effect on the Fermi level is uncertain.", "HSE06": 2.0, "r²SCAN": 2.0, "TASK": 2.0, "LAK": 2.0}, {"member": "Ga", "HSE06": 1.0, "r²SCAN": 1.0, "TASK": 1.0, "LAK": 1.0}, {"member": "Ge", "note": "Here the host is distorted throughout the cell, which changes its bands too. In HSE06, r²SCAN, TASK and LAK a band edge isn't well defined.", "HSE06": 0.0, "r²SCAN": 0.0, "TASK": 0.0, "LAK": 0.0}, {"member": "Zr", "note": "Here the host is distorted throughout the cell, which changes its bands too. Another site or form lies close, and the other methods might prefer it. In HSE06, r²SCAN, TASK and LAK a band edge isn't well defined.", "HSE06": 0.0, "r²SCAN": 0.0, "TASK": 0.0, "LAK": 0.0}, {"member": "Nb", "note": "In HSE06, r²SCAN, TASK and LAK it has a moment.", "HSE06": 1.0, "r²SCAN": 1.0, "TASK": 1.0, "LAK": 1.0}, {"member": "Mo", "note": "It lowers its site's symmetry to the point group 1. Here the host is distorted throughout the cell, which changes its bands too. Another site or form lies close, and the other methods might prefer it. In HSE06, r²SCAN, TASK and LAK it has a moment. In HSE06, r²SCAN, TASK and LAK a band edge isn't well defined.", "HSE06": 0.0, "r²SCAN": 0.0, "TASK": 0.0, "LAK": 0.0}, {"member": "In", "note": "In HSE06, r²SCAN, TASK and LAK its effect on the Fermi level is uncertain. In HSE06, r²SCAN and TASK it mixes so much with the band that its mass is rough.", "HSE06": 1.0, "r²SCAN": 1.0, "TASK": 1.0, "LAK": 1.0}, {"member": "Sn", "note": "Here the host is distorted throughout the cell, which changes its bands too. In HSE06, r²SCAN, TASK and LAK a band edge isn't well defined.", "HSE06": 0.0, "r²SCAN": 0.0, "TASK": 0.0, "LAK": 0.0}, {"member": "Sb", "note": "Here the host is distorted throughout the cell, which changes its bands too. Another site or form lies close, and the other methods might prefer it. In HSE06, r²SCAN, TASK and LAK it has a moment. In HSE06, r²SCAN, TASK and LAK a band edge isn't well defined.", "HSE06": 0.0, "r²SCAN": 0.0, "TASK": 0.0, "LAK": 0.0}, {"member": "Ce", "note": "In HSE06, r²SCAN, TASK and LAK it has a moment. In HSE06, r²SCAN, TASK and LAK its effect on the Fermi level is uncertain. In r²SCAN, TASK and LAK it mixes so much with the band that its mass is rough.", "HSE06": 1.0, "r²SCAN": 1.0, "TASK": 1.0, "LAK": 1.0}, {"member": "Hf", "note": "Here the host is distorted throughout the cell, which changes its bands too. In HSE06, r²SCAN, TASK and LAK a band edge isn't well defined.", "HSE06": 0.0, "r²SCAN": 0.0, "TASK": 0.0, "LAK": 0.0}, {"member": "W", "note": "Here the host is distorted throughout the cell, which changes its bands too. In HSE06, r²SCAN, TASK and LAK it has a moment. In HSE06, r²SCAN, TASK and LAK a band edge isn't well defined.", "HSE06": 0.0, "r²SCAN": 0.0, "TASK": 0.0, "LAK": 0.0}], "agreement": {"margin": 0.15, "all methods": {"on_each_member's_sign": {"agree": 6, "disagree": 0, "too_close_to_tell": 7}, "on_each_pair's_order": {"agree": 47, "disagree": 0, "too_close_to_tell": 31}}, "r²SCAN against HSE06": {"on_each_member's_sign": {"agree": 6, "disagree": 0, "too_close_to_tell": 7}, "on_each_pair's_order": {"agree": 47, "disagree": 0, "too_close_to_tell": 31}, "mean_difference": 0.0, "mean_absolute_difference_as_percent_of_the_mean_size": 0.0, "mean_absolute_difference_in_changes_between_members_as_percent_of_their_mean_size": 0.0}, "TASK against HSE06": {"on_each_member's_sign": {"agree": 6, "disagree": 0, "too_close_to_tell": 7}, "on_each_pair's_order": {"agree": 47, "disagree": 0, "too_close_to_tell": 31}, "mean_difference": 0.0, "mean_absolute_difference_as_percent_of_the_mean_size": 0.0, "mean_absolute_difference_in_changes_between_members_as_percent_of_their_mean_size": 0.0}, "LAK against HSE06": {"on_each_member's_sign": {"agree": 6, "disagree": 0, "too_close_to_tell": 7}, "on_each_pair's_order": {"agree": 47, "disagree": 0, "too_close_to_tell": 31}, "mean_difference": 0.0, "mean_absolute_difference_as_percent_of_the_mean_size": 0.0, "mean_absolute_difference_in_changes_between_members_as_percent_of_their_mean_size": 0.0}}}, {"quantity": "the change in the gap between the host's band edges, at the undoped lattice, in eV", "methods_and_checks": ["Plane-wave PAW calculations in VASP 6.6.1 (our patched build) of ordered supercells with the undoped lattice, on r²SCAN's structures (with rVV10 in a layered host), with no spin–orbit coupling. Our own script unfolds their bands onto the host's. None of these functionals has the carriers' dynamical screening, which narrows a real doped crystal's gap, and only the hybrid has part of their exchange. The gap's narrowing by carriers missed our check: for Si in β-Ga₂O₃ and Zn in GaAs, HSE06 gave only about 12% of that inferred from measurements, and the meta-GGAs about 5%. For 11 isovalent dopants in tetrahedral hosts and In₂O₃, HSE06's change of gap, with the lattice free, always had the measured sign, and a median error of 0.02 eV, or 18% (15 to 34% in the meta-GGAs). It missed our check on the differences between one host's dopants. The array's shape matters. For 147 dopants in two shapes of cell, scaled to one concentration, r²SCAN's change of gap differed by a median of 0.012 eV (28% of it), and for one in ten by over 0.04 eV, or more than its own size. The edges are the host's own, at Γ and at Γ, and each is the mean of any states that the dopant splits, at one k-point of the cell. Its own states, a split-off one or another valley may lie further into the gap."], "members": [{"member": "Al", "HSE06": -0.317, "r²SCAN": -0.078, "TASK": -0.2, "LAK": -0.053}, {"member": "Si", "note": "In HSE06, r²SCAN, TASK and LAK its effect on the Fermi level is uncertain.", "HSE06": -0.539, "r²SCAN": -0.173, "TASK": -0.397, "LAK": -0.148}, {"member": "Ga", "HSE06": -0.453, "r²SCAN": -0.226, "TASK": -0.379, "LAK": -0.199}, {"member": "Ge", "note": "Here the host is distorted throughout the cell, which changes its bands too. In HSE06, r²SCAN, TASK and LAK a band edge isn't well defined."}, {"member": "Zr", "note": "Here the host is distorted throughout the cell, which changes its bands too. Another site or form lies close, and the other methods might prefer it. In HSE06, r²SCAN, TASK and LAK a band edge isn't well defined."}, {"member": "Nb", "note": "In HSE06, r²SCAN, TASK and LAK it has a moment.", "HSE06": -0.209, "r²SCAN": 0.019, "TASK": -0.124, "LAK": 0.054}, {"member": "Mo", "note": "It lowers its site's symmetry to the point group 1. Here the host is distorted throughout the cell, which changes its bands too. Another site or form lies close, and the other methods might prefer it. In HSE06, r²SCAN, TASK and LAK it has a moment. In HSE06, r²SCAN, TASK and LAK a band edge isn't well defined."}, {"member": "In", "note": "In HSE06, r²SCAN, TASK and LAK its effect on the Fermi level is uncertain. In HSE06, r²SCAN and TASK it mixes so much with the band that its mass is rough.", "HSE06": -0.677, "r²SCAN": -0.438, "TASK": -0.674, "LAK": -0.413}, {"member": "Sn", "note": "Here the host is distorted throughout the cell, which changes its bands too. In HSE06, r²SCAN, TASK and LAK a band edge isn't well defined."}, {"member": "Sb", "note": "Here the host is distorted throughout the cell, which changes its bands too. Another site or form lies close, and the other methods might prefer it. In HSE06, r²SCAN, TASK and LAK it has a moment. In HSE06, r²SCAN, TASK and LAK a band edge isn't well defined."}, {"member": "Ce", "note": "In HSE06, r²SCAN, TASK and LAK it has a moment. In HSE06, r²SCAN, TASK and LAK its effect on the Fermi level is uncertain. In r²SCAN, TASK and LAK it mixes so much with the band that its mass is rough.", "HSE06": -0.15, "r²SCAN": 0.09, "TASK": -0.052, "LAK": 0.128}, {"member": "Hf", "note": "Here the host is distorted throughout the cell, which changes its bands too. In HSE06, r²SCAN, TASK and LAK a band edge isn't well defined."}, {"member": "W", "note": "Here the host is distorted throughout the cell, which changes its bands too. In HSE06, r²SCAN, TASK and LAK it has a moment. In HSE06, r²SCAN, TASK and LAK a band edge isn't well defined."}], "agreement": {"margin": 0.01, "all methods": {"on_each_member's_sign": {"agree": 4, "disagree": 2}, "on_each_pair's_order": {"agree": 14, "disagree": 1}}, "r²SCAN against HSE06": {"on_each_member's_sign": {"agree": 4, "disagree": 2}, "on_each_pair's_order": {"agree": 14, "disagree": 1}, "mean_difference": 0.257, "mean_absolute_difference_as_percent_of_the_mean_size": 65.6, "mean_absolute_difference_in_changes_between_members_as_percent_of_their_mean_size": 19.4}, "TASK against HSE06": {"on_each_member's_sign": {"agree": 6, "disagree": 0}, "on_each_pair's_order": {"agree": 15, "disagree": 0}, "mean_difference": 0.0865, "mean_absolute_difference_as_percent_of_the_mean_size": 22.1, "mean_absolute_difference_in_changes_between_members_as_percent_of_their_mean_size": 22.3}, "LAK against HSE06": {"on_each_member's_sign": {"agree": 4, "disagree": 2}, "on_each_pair's_order": {"agree": 14, "disagree": 1}, "mean_difference": 0.286, "mean_absolute_difference_as_percent_of_the_mean_size": 73.1, "mean_absolute_difference_in_changes_between_members_as_percent_of_their_mean_size": 19.4}}}, {"quantity": "the change in the gap once the lattice is free, in eV", "methods_and_checks": ["Plane-wave PAW calculations in VASP 6.6.1 (our patched build) of ordered supercells with the undoped lattice, on r²SCAN's structures (with rVV10 in a layered host), with no spin–orbit coupling. Our own script unfolds their bands onto the host's. None of these functionals has the carriers' dynamical screening, which narrows a real doped crystal's gap, and only the hybrid has part of their exchange. The gap's narrowing by carriers missed our check: for Si in β-Ga₂O₃ and Zn in GaAs, HSE06 gave only about 12% of that inferred from measurements, and the meta-GGAs about 5%. For 11 isovalent dopants in tetrahedral hosts and In₂O₃, HSE06's change of gap, with the lattice free, always had the measured sign, and a median error of 0.02 eV, or 18% (15 to 34% in the meta-GGAs). It missed our check on the differences between one host's dopants. The array's shape matters. For 147 dopants in two shapes of cell, scaled to one concentration, r²SCAN's change of gap differed by a median of 0.012 eV (28% of it), and for one in ten by over 0.04 eV, or more than its own size. The edges are the host's own, at Γ and at Γ, and each is the mean of any states that the dopant splits, at one k-point of the cell. Its own states, a split-off one or another valley may lie further into the gap. To that is added the undoped host's change of gap, in r²SCAN, under the strain that would free the doped cell."], "members": [{"member": "Al", "HSE06": -0.332, "r²SCAN": -0.093, "TASK": -0.215, "LAK": -0.068}, {"member": "Si", "note": "In HSE06, r²SCAN, TASK and LAK its effect on the Fermi level is uncertain.", "HSE06": -0.607, "r²SCAN": -0.241, "TASK": -0.464, "LAK": -0.216}, {"member": "Ga", "HSE06": -0.494, "r²SCAN": -0.267, "TASK": -0.421, "LAK": -0.24}, {"member": "Ge", "note": "Here the host is distorted throughout the cell, which changes its bands too. In HSE06, r²SCAN, TASK and LAK a band edge isn't well defined."}, {"member": "Zr", "note": "Here the host is distorted throughout the cell, which changes its bands too. Another site or form lies close, and the other methods might prefer it. In HSE06, r²SCAN, TASK and LAK a band edge isn't well defined."}, {"member": "Nb", "note": "In HSE06, r²SCAN, TASK and LAK it has a moment.", "HSE06": -0.261, "r²SCAN": -0.033, "TASK": -0.175, "LAK": 0.003}, {"member": "Mo", "note": "It lowers its site's symmetry to the point group 1. Here the host is distorted throughout the cell, which changes its bands too. Another site or form lies close, and the other methods might prefer it. In HSE06, r²SCAN, TASK and LAK it has a moment. In HSE06, r²SCAN, TASK and LAK a band edge isn't well defined."}, {"member": "In", "note": "In HSE06, r²SCAN, TASK and LAK its effect on the Fermi level is uncertain. In HSE06, r²SCAN and TASK it mixes so much with the band that its mass is rough.", "HSE06": -0.772, "r²SCAN": -0.534, "TASK": -0.77, "LAK": -0.508}, {"member": "Sn", "note": "Here the host is distorted throughout the cell, which changes its bands too. In HSE06, r²SCAN, TASK and LAK a band edge isn't well defined."}, {"member": "Sb", "note": "Here the host is distorted throughout the cell, which changes its bands too. Another site or form lies close, and the other methods might prefer it. In HSE06, r²SCAN, TASK and LAK it has a moment. In HSE06, r²SCAN, TASK and LAK a band edge isn't well defined."}, {"member": "Ce", "note": "In HSE06, r²SCAN, TASK and LAK it has a moment. In HSE06, r²SCAN, TASK and LAK its effect on the Fermi level is uncertain. In r²SCAN, TASK and LAK it mixes so much with the band that its mass is rough.", "HSE06": -0.284, "r²SCAN": -0.044, "TASK": -0.187, "LAK": -0.006}, {"member": "Hf", "note": "Here the host is distorted throughout the cell, which changes its bands too. In HSE06, r²SCAN, TASK and LAK a band edge isn't well defined."}, {"member": "W", "note": "Here the host is distorted throughout the cell, which changes its bands too. In HSE06, r²SCAN, TASK and LAK it has a moment. In HSE06, r²SCAN, TASK and LAK a band edge isn't well defined."}], "agreement": {"margin": 0.01, "all methods": {"on_each_member's_sign": {"agree": 4, "disagree": 0, "too_close_to_tell": 2}, "on_each_pair's_order": {"agree": 13, "disagree": 1, "too_close_to_tell": 1}}, "r²SCAN against HSE06": {"on_each_member's_sign": {"agree": 6, "disagree": 0}, "on_each_pair's_order": {"agree": 14, "disagree": 1}, "mean_difference": 0.256, "mean_absolute_difference_as_percent_of_the_mean_size": 55.9, "mean_absolute_difference_in_changes_between_members_as_percent_of_their_mean_size": 19.9}, "TASK against HSE06": {"on_each_member's_sign": {"agree": 6, "disagree": 0}, "on_each_pair's_order": {"agree": 15, "disagree": 0}, "mean_difference": 0.0863, "mean_absolute_difference_as_percent_of_the_mean_size": 18.8, "mean_absolute_difference_in_changes_between_members_as_percent_of_their_mean_size": 23.0}, "LAK against HSE06": {"on_each_member's_sign": {"agree": 4, "disagree": 0, "too_close_to_tell": 2}, "on_each_pair's_order": {"agree": 13, "disagree": 1, "too_close_to_tell": 1}, "mean_difference": 0.286, "mean_absolute_difference_as_percent_of_the_mean_size": 62.4, "mean_absolute_difference_in_changes_between_members_as_percent_of_their_mean_size": 19.7}}}, {"quantity": "the Fermi level's depth into the conduction band, in eV", "methods_and_checks": ["Plane-wave PAW calculations in VASP 6.6.1 (our patched build) of ordered supercells with the undoped lattice, on r²SCAN's structures (with rVV10 in a layered host), with no spin–orbit coupling. Our own script unfolds their bands onto the host's. The rise of the absorption edge, or of the Fermi level over the valence edge, missed our check: for 10 donors in oxides and GaN, HSE06's was always above the measured one, by a median of 0.24 eV, or 82%, and the meta-GGAs' by 0.23 to 0.29 eV. It had the right order in 39 of the 41 pairs of one lab's samples that differ by over 0.05 eV. Between two shapes of cell, for 120 donors and acceptors in r²SCAN, the dopant's effect on the Fermi level differed by a median of 0.006 eV (2% of its depth), and for one in ten by over 0.04 eV (9%). Its effect on the mass differed by under 4% of the mass for nine in ten."], "members": [{"member": "Al", "HSE06": 1.677, "r²SCAN": 1.561, "TASK": 1.495, "LAK": 1.547}, {"member": "Si", "note": "In HSE06, r²SCAN, TASK and LAK its effect on the Fermi level is uncertain.", "HSE06": 2.279, "r²SCAN": 2.08, "TASK": 2.01, "LAK": 2.064}, {"member": "Ga", "HSE06": 1.674, "r²SCAN": 1.559, "TASK": 1.479, "LAK": 1.546}, {"member": "Nb", "note": "In HSE06, r²SCAN, TASK and LAK it has a moment.", "HSE06": 1.657, "r²SCAN": 1.541, "TASK": 1.474, "LAK": 1.526}, {"member": "In", "note": "In HSE06, r²SCAN, TASK and LAK its effect on the Fermi level is uncertain. In HSE06, r²SCAN and TASK it mixes so much with the band that its mass is rough.", "HSE06": 1.491, "r²SCAN": 1.401, "TASK": 1.242, "LAK": 1.389}, {"member": "Ce", "note": "In HSE06, r²SCAN, TASK and LAK it has a moment. In HSE06, r²SCAN, TASK and LAK its effect on the Fermi level is uncertain. In r²SCAN, TASK and LAK it mixes so much with the band that its mass is rough.", "HSE06": 1.568, "r²SCAN": 1.395, "TASK": 1.295, "LAK": 1.371}], "agreement": {"margin": 0.03, "all methods": {"on_each_member's_sign": {"agree": 6, "disagree": 0}, "on_each_pair's_order": {"agree": 11, "disagree": 0, "too_close_to_tell": 4}}, "r²SCAN against HSE06": {"on_each_member's_sign": {"agree": 6, "disagree": 0}, "on_each_pair's_order": {"agree": 11, "disagree": 0, "too_close_to_tell": 4}, "mean_difference": -0.135, "mean_absolute_difference_as_percent_of_the_mean_size": 7.8, "mean_absolute_difference_in_changes_between_members_as_percent_of_their_mean_size": 16.8}, "TASK against HSE06": {"on_each_member's_sign": {"agree": 6, "disagree": 0}, "on_each_pair's_order": {"agree": 12, "disagree": 0, "too_close_to_tell": 3}, "mean_difference": -0.225, "mean_absolute_difference_as_percent_of_the_mean_size": 13.1, "mean_absolute_difference_in_changes_between_members_as_percent_of_their_mean_size": 17.9}, "LAK against HSE06": {"on_each_member's_sign": {"agree": 6, "disagree": 0}, "on_each_pair's_order": {"agree": 11, "disagree": 0, "too_close_to_tell": 4}, "mean_difference": -0.15, "mean_absolute_difference_as_percent_of_the_mean_size": 8.7, "mean_absolute_difference_in_changes_between_members_as_percent_of_their_mean_size": 18.0}}}, {"quantity": "the electrons' optical mass, in free electron masses", "methods_and_checks": ["Plane-wave PAW calculations in VASP 6.6.1 (our patched build) of ordered supercells with the undoped lattice, on r²SCAN's structures (with rVV10 in a layered host), with no spin–orbit coupling. Our own script unfolds their bands onto the host's. The masses missed our check against measured plasma energies: for 10 pairs of host and dopant, HSE06's median error was 32%, and the meta-GGAs' 19 to 34%. In HSE06, Mo in In₂O₃ got no mass, and counts as a miss. P in Ge was within 1%, Sn in In₂O₃ about 10% too light, C in GaAs 45% too heavy, and Nb in SrTiO₃ 65% too light. Two labs' masses for Al in ZnO themselves differ by a factor of 1.8. Between two shapes of cell, for 120 donors and acceptors in r²SCAN, the dopant's effect on the Fermi level differed by a median of 0.006 eV (2% of its depth), and for one in ten by over 0.04 eV (9%). Its effect on the mass differed by under 4% of the mass for nine in ten."], "members": [{"member": "Al", "HSE06": 0.549, "r²SCAN": 0.601, "TASK": 0.595, "LAK": 0.597}, {"member": "Si", "note": "In HSE06, r²SCAN, TASK and LAK its effect on the Fermi level is uncertain.", "HSE06": 0.782, "r²SCAN": 0.868, "TASK": 0.862, "LAK": 0.864}, {"member": "Ga", "HSE06": 0.552, "r²SCAN": 0.606, "TASK": 0.602, "LAK": 0.601}, {"member": "Nb", "note": "In HSE06, r²SCAN, TASK and LAK it has a moment.", "HSE06": 0.562, "r²SCAN": 0.619, "TASK": 0.613, "LAK": 0.615}, {"member": "In", "note": "In HSE06, r²SCAN, TASK and LAK its effect on the Fermi level is uncertain. In HSE06, r²SCAN and TASK it mixes so much with the band that its mass is rough.", "HSE06": 0.605, "r²SCAN": 0.671, "TASK": 0.695, "LAK": 0.663}, {"member": "Ce", "note": "In HSE06, r²SCAN, TASK and LAK it has a moment. In HSE06, r²SCAN, TASK and LAK its effect on the Fermi level is uncertain. In r²SCAN, TASK and LAK it mixes so much with the band that its mass is rough.", "HSE06": 0.584, "r²SCAN": 0.709, "TASK": 0.765, "LAK": 0.723}], "agreement": {"margin": 0.06, "all methods": {"on_each_member's_sign": {"agree": 6, "disagree": 0}, "on_each_pair's_order": {"agree": 5, "disagree": 0, "too_close_to_tell": 10}}, "r²SCAN against HSE06": {"on_each_member's_sign": {"agree": 6, "disagree": 0}, "on_each_pair's_order": {"agree": 5, "disagree": 0, "too_close_to_tell": 10}, "mean_difference": 0.0733, "mean_absolute_difference_as_percent_of_the_mean_size": 12.1, "mean_absolute_difference_in_changes_between_members_as_percent_of_their_mean_size": 34.9}, "TASK against HSE06": {"on_each_member's_sign": {"agree": 6, "disagree": 0}, "on_each_pair's_order": {"agree": 5, "disagree": 0, "too_close_to_tell": 10}, "mean_difference": 0.083, "mean_absolute_difference_as_percent_of_the_mean_size": 13.7, "mean_absolute_difference_in_changes_between_members_as_percent_of_their_mean_size": 61.2}, "LAK against HSE06": {"on_each_member's_sign": {"agree": 6, "disagree": 0}, "on_each_pair's_order": {"agree": 5, "disagree": 0, "too_close_to_tell": 10}, "mean_difference": 0.0715, "mean_absolute_difference_as_percent_of_the_mean_size": 11.8, "mean_absolute_difference_in_changes_between_members_as_percent_of_their_mean_size": 41.5}}}, {"quantity": "the electrons' optical mass over that of the undoped host's rigid bands with as many, less one, in %", "methods_and_checks": ["Plane-wave PAW calculations in VASP 6.6.1 (our patched build) of ordered supercells with the undoped lattice, on r²SCAN's structures (with rVV10 in a layered host), with no spin–orbit coupling. Our own script unfolds their bands onto the host's. Between two shapes of cell, for 120 donors and acceptors in r²SCAN, the dopant's effect on the Fermi level differed by a median of 0.006 eV (2% of its depth), and for one in ten by over 0.04 eV (9%). Its effect on the mass differed by under 4% of the mass for nine in ten."], "members": [{"member": "Al", "HSE06": -4.0, "r²SCAN": 0.0, "TASK": -1.0, "LAK": 0.0}, {"member": "Si", "note": "In HSE06, r²SCAN, TASK and LAK its effect on the Fermi level is uncertain.", "HSE06": 11.0, "r²SCAN": 16.0, "TASK": 13.0, "LAK": 17.0}, {"member": "Ga", "HSE06": -4.0, "r²SCAN": 1.0, "TASK": 0.0, "LAK": 1.0}, {"member": "Nb", "note": "In HSE06, r²SCAN, TASK and LAK it has a moment.", "HSE06": -2.0, "r²SCAN": 3.0, "TASK": 2.0, "LAK": 3.0}, {"member": "In", "note": "In HSE06, r²SCAN, TASK and LAK its effect on the Fermi level is uncertain. In HSE06, r²SCAN and TASK it mixes so much with the band that its mass is rough.", "HSE06": 5.0, "r²SCAN": 12.0, "TASK": 16.0, "LAK": 11.0}, {"member": "Ce", "note": "In HSE06, r²SCAN, TASK and LAK it has a moment. In HSE06, r²SCAN, TASK and LAK its effect on the Fermi level is uncertain. In r²SCAN, TASK and LAK it mixes so much with the band that its mass is rough.", "HSE06": 2.0, "r²SCAN": 18.0, "TASK": 28.0, "LAK": 21.0}], "agreement": {"margin": 8.0, "all methods": {"on_each_member's_sign": {"agree": 1, "disagree": 0, "too_close_to_tell": 5}, "on_each_pair's_order": {"agree": 5, "disagree": 1, "too_close_to_tell": 9}}, "r²SCAN against HSE06": {"on_each_member's_sign": {"agree": 1, "disagree": 0, "too_close_to_tell": 5}, "on_each_pair's_order": {"agree": 5, "disagree": 0, "too_close_to_tell": 10}, "mean_difference": 7.0, "mean_absolute_difference_as_percent_of_the_mean_size": null, "mean_absolute_difference_in_changes_between_members_as_percent_of_their_mean_size": null}, "TASK against HSE06": {"on_each_member's_sign": {"agree": 1, "disagree": 0, "too_close_to_tell": 5}, "on_each_pair's_order": {"agree": 5, "disagree": 1, "too_close_to_tell": 9}, "mean_difference": 8.33, "mean_absolute_difference_as_percent_of_the_mean_size": null, "mean_absolute_difference_in_changes_between_members_as_percent_of_their_mean_size": null}, "LAK against HSE06": {"on_each_member's_sign": {"agree": 1, "disagree": 0, "too_close_to_tell": 5}, "on_each_pair's_order": {"agree": 5, "disagree": 0, "too_close_to_tell": 10}, "mean_difference": 7.5, "mean_absolute_difference_as_percent_of_the_mean_size": null, "mean_absolute_difference_in_changes_between_members_as_percent_of_their_mean_size": null}}}, {"quantity": "the rise of the vertical absorption edge with electrons, at the undoped lattice, in eV", "methods_and_checks": ["Plane-wave PAW calculations in VASP 6.6.1 (our patched build) of ordered supercells with the undoped lattice, on r²SCAN's structures (with rVV10 in a layered host), with no spin–orbit coupling. Our own script unfolds their bands onto the host's. None of these functionals has the carriers' dynamical screening, which narrows a real doped crystal's gap, and only the hybrid has part of their exchange. The rise of the absorption edge, or of the Fermi level over the valence edge, missed our check: for 10 donors in oxides and GaN, HSE06's was always above the measured one, by a median of 0.24 eV, or 82%, and the meta-GGAs' by 0.23 to 0.29 eV. It had the right order in 39 of the 41 pairs of one lab's samples that differ by over 0.05 eV."], "members": [{"member": "Al", "HSE06": 1.381, "r²SCAN": 1.499, "TASK": 1.309, "LAK": 1.507}, {"member": "Si", "note": "In HSE06, r²SCAN, TASK and LAK its effect on the Fermi level is uncertain.", "HSE06": 1.765, "r²SCAN": 1.93, "TASK": 1.648, "LAK": 1.937}, {"member": "Ga", "HSE06": 1.242, "r²SCAN": 1.35, "TASK": 1.113, "LAK": 1.359}, {"member": "Nb", "note": "In HSE06, r²SCAN, TASK and LAK it has a moment.", "HSE06": 1.456, "r²SCAN": 1.565, "TASK": 1.353, "LAK": 1.582}, {"member": "In", "note": "In HSE06, r²SCAN, TASK and LAK its effect on the Fermi level is uncertain. In HSE06, r²SCAN and TASK it mixes so much with the band that its mass is rough.", "HSE06": 0.834, "r²SCAN": 0.978, "TASK": 0.582, "LAK": 0.989}, {"member": "Ce", "note": "In HSE06, r²SCAN, TASK and LAK it has a moment. In HSE06, r²SCAN, TASK and LAK its effect on the Fermi level is uncertain. In r²SCAN, TASK and LAK it mixes so much with the band that its mass is rough.", "HSE06": 1.439, "r²SCAN": 1.5, "TASK": 1.256, "LAK": 1.51}], "agreement": {"margin": 0.03, "all methods": {"on_each_member's_sign": {"agree": 6, "disagree": 0}, "on_each_pair's_order": {"agree": 13, "disagree": 1, "too_close_to_tell": 1}}, "r²SCAN against HSE06": {"on_each_member's_sign": {"agree": 6, "disagree": 0}, "on_each_pair's_order": {"agree": 13, "disagree": 0, "too_close_to_tell": 2}, "mean_difference": 0.118, "mean_absolute_difference_as_percent_of_the_mean_size": 8.7, "mean_absolute_difference_in_changes_between_members_as_percent_of_their_mean_size": 11.9}, "TASK against HSE06": {"on_each_member's_sign": {"agree": 6, "disagree": 0}, "on_each_pair's_order": {"agree": 13, "disagree": 1, "too_close_to_tell": 1}, "mean_difference": -0.143, "mean_absolute_difference_as_percent_of_the_mean_size": 10.5, "mean_absolute_difference_in_changes_between_members_as_percent_of_their_mean_size": 21.5}, "LAK against HSE06": {"on_each_member's_sign": {"agree": 6, "disagree": 0}, "on_each_pair's_order": {"agree": 13, "disagree": 0, "too_close_to_tell": 2}, "mean_difference": 0.128, "mean_absolute_difference_as_percent_of_the_mean_size": 9.4, "mean_absolute_difference_in_changes_between_members_as_percent_of_their_mean_size": 11.6}}}, {"quantity": "the lattice's mean linear strain over the dopants' density, in Å³", "methods_and_checks": ["r²SCAN in VASP 6.6.1 (our patched build): the stress of an ordered supercell, relaxed at the undoped lattice, over the host's stiffness. Against measured lattices, for 17 dopants in Si, Ge, diamond, GaAs, GaSb and two oxides, the median error in the strain over the dopants' density was 0.25 Å³, or 9%, with every sign right, which passed our check. In those oxides, Nb's in SrTiO₃ was 1% too large, and Sn's in In₂O₃ 37% too small. It has no layered host."], "members": [{"member": "Al", "r²SCAN": 0.21}, {"member": "Si", "note": "In HSE06, r²SCAN, TASK and LAK its effect on the Fermi level is uncertain.", "r²SCAN": 1.68}, {"member": "Ga", "r²SCAN": 1.26}, {"member": "Ge", "note": "Here the host is distorted throughout the cell, which changes its bands too. In HSE06, r²SCAN, TASK and LAK a band edge isn't well defined.", "r²SCAN": 1.5}, {"member": "Zr", "note": "Here the host is distorted throughout the cell, which changes its bands too. Another site or form lies close, and the other methods might prefer it. In HSE06, r²SCAN, TASK and LAK a band edge isn't well defined.", "r²SCAN": 3.99}, {"member": "Nb", "note": "In HSE06, r²SCAN, TASK and LAK it has a moment.", "r²SCAN": 3.19}, {"member": "Mo", "note": "It lowers its site's symmetry to the point group 1. Here the host is distorted throughout the cell, which changes its bands too. Another site or form lies close, and the other methods might prefer it. In HSE06, r²SCAN, TASK and LAK it has a moment. In HSE06, r²SCAN, TASK and LAK a band edge isn't well defined.", "r²SCAN": 2.22}, {"member": "In", "note": "In HSE06, r²SCAN, TASK and LAK its effect on the Fermi level is uncertain. In HSE06, r²SCAN and TASK it mixes so much with the band that its mass is rough.", "r²SCAN": 3.61}, {"member": "Sn", "note": "Here the host is distorted throughout the cell, which changes its bands too. In HSE06, r²SCAN, TASK and LAK a band edge isn't well defined.", "r²SCAN": 3.27}, {"member": "Sb", "note": "Here the host is distorted throughout the cell, which changes its bands too. Another site or form lies close, and the other methods might prefer it. In HSE06, r²SCAN, TASK and LAK it has a moment. In HSE06, r²SCAN, TASK and LAK a band edge isn't well defined.", "r²SCAN": 3.2}, {"member": "Ce", "note": "In HSE06, r²SCAN, TASK and LAK it has a moment. In HSE06, r²SCAN, TASK and LAK its effect on the Fermi level is uncertain. In r²SCAN, TASK and LAK it mixes so much with the band that its mass is rough.", "r²SCAN": 5.98}, {"member": "Hf", "note": "Here the host is distorted throughout the cell, which changes its bands too. In HSE06, r²SCAN, TASK and LAK a band edge isn't well defined.", "r²SCAN": 3.64}, {"member": "W", "note": "Here the host is distorted throughout the cell, which changes its bands too. In HSE06, r²SCAN, TASK and LAK it has a moment. In HSE06, r²SCAN, TASK and LAK a band edge isn't well defined.", "r²SCAN": 2.48}]}, {"quantity": "the scattering potential for electrons, in eV Å³", "methods_and_checks": ["Plane-wave PAW calculations in VASP 6.6.1 (our patched build) of ordered supercells with the undoped lattice, on r²SCAN's structures (with rVV10 in a layered host), with no spin–orbit coupling. Our own script unfolds their bands onto the host's. The array folds host states near the conduction edge onto each other, and the dopant's self-consistent potential mixes them. The scattering potential is the root-mean-square matrix element between those that first become nearly level, about 1.88 eV from the edge and 0.96 Å⁻¹ apart, times the cell's volume. Where a second band is nearly level at the same wavevector, the mean includes the element with it too, which may be zero by symmetry. In the Born approximation the rate of scattering between them goes as its square. It isn't a mobility, and says nothing of scattering between other states. It's left out where the dopant mixes them strongly with further levels. It hasn't been checked against measurements."], "members": [{"member": "Al", "HSE06": 20.0, "r²SCAN": 17.0, "TASK": 20.0, "LAK": 16.0}, {"member": "Si", "note": "In HSE06, r²SCAN, TASK and LAK its effect on the Fermi level is uncertain.", "HSE06": 50.0, "r²SCAN": 34.0, "TASK": 47.0, "LAK": 35.0}, {"member": "Ga", "HSE06": 59.0, "r²SCAN": 55.0, "TASK": 73.0, "LAK": 54.0}, {"member": "Nb", "note": "In HSE06, r²SCAN, TASK and LAK it has a moment.", "HSE06": 26.0, "r²SCAN": 21.0, "TASK": 29.0, "LAK": 21.0}, {"member": "In", "note": "In HSE06, r²SCAN, TASK and LAK its effect on the Fermi level is uncertain. In HSE06, r²SCAN and TASK it mixes so much with the band that its mass is rough.", "HSE06": 160.0, "r²SCAN": 140.0, "LAK": 140.0}, {"member": "Ce", "note": "In HSE06, r²SCAN, TASK and LAK it has a moment. In HSE06, r²SCAN, TASK and LAK its effect on the Fermi level is uncertain. In r²SCAN, TASK and LAK it mixes so much with the band that its mass is rough.", "HSE06": 41.0}], "agreement": {"margin": 10.0, "all methods": {"on_each_member's_sign": {"agree": 5, "disagree": 0}, "on_each_pair's_order": {"agree": 8, "disagree": 0, "too_close_to_tell": 2}}, "r²SCAN against HSE06": {"on_each_member's_sign": {"agree": 5, "disagree": 0}, "on_each_pair's_order": {"agree": 8, "disagree": 0, "too_close_to_tell": 2}, "mean_difference": -9.6, "mean_absolute_difference_as_percent_of_the_mean_size": 15.2, "mean_absolute_difference_in_changes_between_members_as_percent_of_their_mean_size": 14.7}, "LAK against HSE06": {"on_each_member's_sign": {"agree": 5, "disagree": 0}, "on_each_pair's_order": {"agree": 8, "disagree": 0, "too_close_to_tell": 2}, "mean_difference": -9.8, "mean_absolute_difference_as_percent_of_the_mean_size": 15.6, "mean_absolute_difference_in_changes_between_members_as_percent_of_their_mean_size": 13.4}, "TASK against HSE06": {"on_each_member's_sign": {"agree": 4, "disagree": 0}, "on_each_pair's_order": {"agree": 4, "disagree": 0, "too_close_to_tell": 2}, "mean_difference": 3.5, "mean_absolute_difference_as_percent_of_the_mean_size": 12.9, "mean_absolute_difference_in_changes_between_members_as_percent_of_their_mean_size": 38.3}}}, {"quantity": "the gap between the cell's own filled and empty bands, at the undoped lattice, in eV", "methods_and_checks": ["Plane-wave PAW calculations in VASP 6.6.1 (our patched build) of ordered supercells with the undoped lattice, on r²SCAN's structures (with rVV10 in a layered host), with no spin–orbit coupling. Our own script unfolds their bands onto the host's. It's over the k-points that were run, and counts the dopant's own bands. It's negative where they overlap, and isn't given where the carriers are clearly free or a band is partly filled."], "members": [{"member": "Si", "note": "In HSE06, r²SCAN, TASK and LAK its effect on the Fermi level is uncertain."}, {"member": "Ge", "note": "Here the host is distorted throughout the cell, which changes its bands too. In HSE06, r²SCAN, TASK and LAK a band edge isn't well defined.", "HSE06": 2.805, "r²SCAN": 2.037, "TASK": 2.912, "LAK": 2.153}, {"member": "Zr", "note": "Here the host is distorted throughout the cell, which changes its bands too. Another site or form lies close, and the other methods might prefer it. In HSE06, r²SCAN, TASK and LAK a band edge isn't well defined.", "HSE06": 1.536, "r²SCAN": 1.016, "TASK": 1.425, "LAK": 1.09}, {"member": "Nb", "note": "In HSE06, r²SCAN, TASK and LAK it has a moment."}, {"member": "Mo", "note": "It lowers its site's symmetry to the point group 1. Here the host is distorted throughout the cell, which changes its bands too. Another site or form lies close, and the other methods might prefer it. In HSE06, r²SCAN, TASK and LAK it has a moment. In HSE06, r²SCAN, TASK and LAK a band edge isn't well defined.", "HSE06": 1.604, "r²SCAN": 1.074, "TASK": 1.418, "LAK": 1.118}, {"member": "In", "note": "In HSE06, r²SCAN, TASK and LAK its effect on the Fermi level is uncertain. In HSE06, r²SCAN and TASK it mixes so much with the band that its mass is rough."}, {"member": "Sn", "note": "Here the host is distorted throughout the cell, which changes its bands too. In HSE06, r²SCAN, TASK and LAK a band edge isn't well defined.", "HSE06": 2.883, "r²SCAN": 2.129, "TASK": 3.017, "LAK": 2.244}, {"member": "Sb", "note": "Here the host is distorted throughout the cell, which changes its bands too. Another site or form lies close, and the other methods might prefer it. In HSE06, r²SCAN, TASK and LAK it has a moment. In HSE06, r²SCAN, TASK and LAK a band edge isn't well defined.", "HSE06": 1.016, "r²SCAN": 0.379, "TASK": 0.857, "LAK": 0.602}, {"member": "Ce", "note": "In HSE06, r²SCAN, TASK and LAK it has a moment. In HSE06, r²SCAN, TASK and LAK its effect on the Fermi level is uncertain. In r²SCAN, TASK and LAK it mixes so much with the band that its mass is rough."}, {"member": "Hf", "note": "Here the host is distorted throughout the cell, which changes its bands too. In HSE06, r²SCAN, TASK and LAK a band edge isn't well defined.", "HSE06": 1.63, "r²SCAN": 1.091, "TASK": 1.523, "LAK": 1.177}, {"member": "W", "note": "Here the host is distorted throughout the cell, which changes its bands too. In HSE06, r²SCAN, TASK and LAK it has a moment. In HSE06, r²SCAN, TASK and LAK a band edge isn't well defined.", "HSE06": 1.924, "r²SCAN": 1.107, "TASK": 1.684, "LAK": 1.36}], "agreement": {"margin": 0.01, "all methods": {"on_each_member's_sign": {"agree": 7, "disagree": 0}, "on_each_pair's_order": {"agree": 20, "disagree": 0, "too_close_to_tell": 1}}, "r²SCAN against HSE06": {"on_each_member's_sign": {"agree": 7, "disagree": 0}, "on_each_pair's_order": {"agree": 21, "disagree": 0}, "mean_difference": -0.652, "mean_absolute_difference_as_percent_of_the_mean_size": 34.1, "mean_absolute_difference_in_changes_between_members_as_percent_of_their_mean_size": 18.7}, "TASK against HSE06": {"on_each_member's_sign": {"agree": 7, "disagree": 0}, "on_each_pair's_order": {"agree": 20, "disagree": 0, "too_close_to_tell": 1}, "mean_difference": -0.0803, "mean_absolute_difference_as_percent_of_the_mean_size": 7.8, "mean_absolute_difference_in_changes_between_members_as_percent_of_their_mean_size": 20.8}, "LAK against HSE06": {"on_each_member's_sign": {"agree": 7, "disagree": 0}, "on_each_pair's_order": {"agree": 21, "disagree": 0}, "mean_difference": -0.522, "mean_absolute_difference_as_percent_of_the_mean_size": 27.3, "mean_absolute_difference_in_changes_between_members_as_percent_of_their_mean_size": 14.3}}}]}